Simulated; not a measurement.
{"formula": "Cs2MgFe(CN)6", "space_group": "Fm-3m", "property": "Seebeck coefficient against doping and temperature", "of": {"carriers": "electrons"}, "method": {"name": "Boltzmann equation at a constant relaxation time, on HSE06's bands with spin–orbit coupling", "program": "The DFT code and BoltzTraP2 26.3.1", "known_error": "In our only tests with gaps over 1 eV in r²SCAN, on three oxides and TiCoSb, whose gaps reach 2.2 eV, it fell short of all 14 measured coefficients, typically by a third. Our tests had bands that were fitted to HSE06's levels at fewer k-points."}, "notes": ["Each mass is that of one parabolic band with as many electrons and the same conductivity or Seebeck coefficient.", "While one sign of carrier conducts, the coefficient depends on how the relaxation time changes with energy, and not on its length. The second set of values has scattering in proportion to the density of states, which in doped crystals missed measurements by more, nearly always falling short, and sometimes had the wrong sign.", "Doping only moves the Fermi level in the static crystal's bands, which is crude at 10²¹ per cm³. Phonon drag and polarons are left out, and whether the crystal can be so doped or so heated isn't calculated.", "The remaining notes are on the crystal's structure and ground state.", "The gap in r²SCAN is typically 20 to 30% too narrow, by our tests."], "caution": "Some of these results are doubtful; see the notes after them.", "structure": {"cell": {"a": 10.385}, "sites": [["Cs", "8c", 0.25, 0.25, 0.25], ["Mg", "4a", 0, 0, 0], ["Fe", "4b", 0.5, 0.5, 0.5], ["C", "24e", 0.3192, 0, 0], ["N", "24e", 0.2068, 0, 0]], "relaxed_in": "r²SCAN", "starting_structure": "a calculated one from the Materials Project"}, "values": {"net_doping_per_cm3": [1e+18, 1e+19, 1e+20, 1e+21], "seebeck_coefficient_microvolt_per_K": {"300 K": [-640, -442, -251, -101], "600 K": [-746, -548, -352, -172], "900 K": [-803, -604, -407, -217]}, "seebeck_coefficient_with_scattering_by_density_of_states_microvolt_per_K": {"300 K": [-569, -372, -188, -53], "600 K": [-673, -475, -280, -111], "900 K": [-733, -535, -338, -156]}, "conductivity_over_relaxation_time_1e18_per_ohm_m_s": {"300 K": [0.018, 0.18, 1.8, 17], "600 K": [0.017, 0.17, 1.7, 16], "900 K": [0.016, 0.16, 1.6, 15]}, "fermi_level_above_the_conduction_band_bottom_eV": {"300 K": [-0.12, -0.06, 0.0, 0.11], "600 K": [-0.31, -0.19, -0.06, 0.08], "900 K": [-0.52, -0.34, -0.16, 0.04]}, "conductivity_mass_in_electron_masses": {"300 K": [1.5, 1.5, 1.5, 1.6], "600 K": [1.6, 1.6, 1.6, 1.7], "900 K": [1.8, 1.8, 1.8, 1.9]}, "seebeck_mass_in_electron_masses": {"300 K": [3.1, 3.1, 3.2, 3.6], "600 K": [3.5, 3.5, 3.6, 3.8], "900 K": [3.7, 3.7, 3.7, 3.7]}, "highest_power_factor_over_relaxation_time_1e10_W_per_m_K2_s": {"300 K": 17, "600 K": 49, "900 K": 71}, "doping_at_that_power_factor_per_cm3": {"300 K": 1e+21, "600 K": 1e+21, "900 K": 1e+21}, "seebeck_coefficient_at_that_power_factor_microvolt_per_K": {"300 K": -101, "600 K": -172, "900 K": -217}, "gap_of_these_bands_eV": 5.77}, "ground_state": {"method": "r²SCAN", "program": "dft", "energy_above_hull_meV_per_atom": 0, "magnetic_order": "none"}, "notes_on_the_results": {"notes": ["HSE06's levels were calculated at every k-point. A rough fit to them, from r²SCAN's bands, served only to choose the first of those k-points.", "The bands have a gap of 5.77 eV, against a gap of 4.57 eV in r²SCAN with spin–orbit coupling.", "Within 0.3 eV of their bottom, the conduction bands have minima at Γ (one valley, shared by 2 bands), at Γ (one valley, 0.04 eV higher) and at Γ (one valley, 0.19 eV higher).", "The sums count the calculated bands' states within 1.2 eV of the band edges, with BoltzTraP2's limit on the Fermi function's argument (fd._FD_XMAX) set to 60. For the second set, our script finds the mean squared velocity at each energy in bins of 0.005 meV, on up to eight randomly shifted k-meshes.", "BoltzTraP2 interpolated the bands from 38 k-points that symmetry leaves distinct, and misses further points near the edges by about 2 meV. As a check, the sums were repeated with those further points in the interpolation, with other random shifts. That changes the given tables of Seebeck coefficients and conductivities by 3% or less, with a coefficient's size taken as at least 86 μV/K and at most 500.", "The highest power factor is sought among the dopings of 10¹⁷ to 10²¹ per cm³ that give the coefficient the carriers' own sign, and leave the Fermi level within 0.5 eV of the gap. At 300, 600 and 900 K it is still rising at one of those limits."]}, "run_times": {"this_property": ["r²SCAN+SOC single point with band energies, 3 runs (16 atoms, 3×3×3 k-mesh): from 4 s (bands at 5 k-points) to 18 s (bands at 64 k-points) on 16 vCPUs (AMD EPYC), summing to 30 s.", "r²SCAN+SOC single point with band energies (16 atoms, 3×3×3 k-mesh, bands at 3 k-points): 12 s on 4 vCPUs (AMD EPYC).", "Gaussian-process model of a hybrid's correction to the bands, 4 runs: 1 to 2 s each on 4 vCPUs (AMD EPYC), summing to 6 s.", "HSE06+SOC single point with band energies, 3 runs (16 atoms, 16 k-points, light settings): from 63 s (bands at 8 k-points) to 1.9 min (bands at 15 k-points) on 16 vCPUs (AMD EPYC), summing to 4.4 min.", "HSE06+SOC single point with band energies, 2 runs (16 atoms, 16 k-points, light settings): 94 s (bands at 3 k-points) and 12 min (bands at 76 k-points) on 16 vCPUs (Intel Xeon).", "BoltzTraP2, band interpolation and Boltzmann transport, 2 runs (16 atoms, 12 bands): 17 s (38 irreducible k-points) and 18 s (74 irreducible k-points) on 4 vCPUs (AMD EPYC).", "BoltzTraP2, band interpolation and search for valleys (16 atoms, 12 bands, 38 irreducible k-points): 3 s on 4 vCPUs (AMD EPYC).", "Together these used 4.9 vCPU-hours."]}}